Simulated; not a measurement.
{"formula": "K2SrP4O12", "space_group": "I-4", "property": "point defect", "of": {"defect": "interstitial K"}, "method": {"name": "r²SCAN supercell at one k-point, searched from several starting structures in PBEsol, corrected for its size, and set against HSE06's band edges", "program": "VASP 6.6.1, with our DFT code for the band edges and the permittivity, and pydefect 0.10.1 for the correction", "known_error": "This sort of defect wasn't checked systematically, but donors' levels deeper than 0.1 eV were 0.4 eV from measured ones on average, and anion vacancies' 0.6 eV; formation energies were 0.5 eV off for Schottky and Frenkel pairs, nearly all in halides, and a like calculation of neutral oxygen vacancies was 0.8 eV off."}, "notes": ["Only a few of its possible places were calculated, so a lower one may have been missed. Only the nearest neighbours are listed, so longer bonds may be left out. HSE06 often makes so wide a gap too narrow, by a few tenths of an eV or, in the widest, by over 2 eV, so levels may lie further from one edge or both than is given, and one just inside the true gap may be missed. The edges' error also passes into the formation energies of charged states, and of those with a shallow or localised carrier.", "The remaining notes are on the crystal's structure and ground state.", "The gap in r²SCAN is typically 20 to 30% too narrow, by our tests."], "caution": "Some of these results are doubtful; see the notes after them.", "values": {"host_band_gap_eV": 7.64, "stable_charges": [1, 0], "further_charges_may_be_stable": true, "transition_levels": [{"charges": "+1/0", "above_valence_band_eV": null, "below_conduction_band_eV": null}], "formation_energy_with_fermi_level_at_valence_band_top_eV": {"+1": -3.77, "0": null}, "formation_energy_with_fermi_level_in_mid_gap_eV": 0.05, "growth_for_these_energies": {"favours_the_defect": "most", "chemical_potentials_from_elements_at_0_K_eV": {"K": -2.36}, "in_equilibrium_with": ["elemental P", "solid KPO₃ from the Materials Project", "solid Sr₂P₂O₇ from the Materials Project"]}, "opposite_growth": {"chemical_potentials_from_elements_at_0_K_eV": {"K": -4.35}, "in_equilibrium_with": ["O₂ gas at 1000 K and 1 bar", "solid P₂O₅ from the Materials Project", "solid Sr₂P₆O₁₇ from the Materials Project"], "adds_to_formation_energy_eV": 1.99}, "unpaired_electrons": {"+1": 0, "0": 1}}, "structure": {"cell": {"a": 7.441, "c": 10.164}, "sites": [["K", "4e", 0, 0, 0.1737], ["Sr", "2c", 0, 0.5, 0.25], ["P", "8g", 0.1586, 0.2193, 0.5338], ["O", "8g", 0.0535, 0.8045, 0.5651], ["O", "8g", 0.1134, 0.6926, 0.0415], ["O", "8g", 0.1887, 0.7521, 0.3369]], "relaxed_in": "r²SCAN", "starting_structure": "a measured one from the Crystallography Open Database"}, "ground_state": {"method": "r²SCAN", "program": "our DFT code", "energy_above_hull_meV_per_atom": 0, "magnetic_order": "none"}, "notes_on_the_results": {"notes": ["Charges from +1 to −1 were calculated, in a supercell of 76 atoms whose images lie 10.5 Å apart. There, at one k-point, VASP relaxed five defect structures with PBEsol, and then, with r²SCAN, the best at each charge that the defect held. A relaxation stops, often at its first step in the second functional, once it is predicted to gain under 4 meV more in the first or 8 meV in the second, and that gain is counted. One that runs out of steps may have up to 50 meV left. The size correction (after Kumagai and Oba) uses a static permittivity of 5.5 to 6.1 by axis.", "Aligned by the mean electrostatic potential, HSE06's valence-band top lies 0.84 eV below r²SCAN's, and its conduction-band bottom 0.27 eV above r²SCAN's, whose gap is 6.53 eV with the supercell's settings. Unless it is said below, a deep level stays put while those edges move, so its depth changes by that edge's shift.", "It isn't known whether the defect can turn negative.", "At a charge of +1, it has 12 O at 2.96 to 3.36 Å and 4 P at 3.26 Å. At a charge of 0 the defect has the localised electron. 34% of its orbital is on one P, with 58% in all on four O nearby. The P's 4 bonds to O, of 1.48 to 1.62 Å, lengthen by between 0.03 and 0.69 Å.", "The following capture's numbers are only for information, and aren't settled, since the energy of one of its two charges isn't. At a charge of 0 the defect can capture a hole from the valence-band top, which frees 5.54 eV. The atoms then move, by 5.2 amu^½ Å in mass-weighted distance, and give 3.74 eV to phonons, so the emission peaks at 1.80 eV. Of that relaxation, 0.47 eV is the correction for the cell's size, mostly for the ions' polarisation beyond it. The motion and its forces are only those within the cell. By the forces that set off that motion, the phonons' mean energy is 49 meV, and so the Huang–Rhys factor is 77. That makes the band 1.01 eV wide at half its height in the cold, and 1.17 eV at 300 K. The two states' parabolas cross 0.22 eV up, which is the classical barrier to capture without light. Any error in HSE06's gap passes into these energies.", "At a charge of 0 the electron is loosely trapped. In our tests such ones came out up to 1.1 eV deeper than in HSE06, so that charge's energy and levels aren't settled.", "These numbers aren't settled, and are only for information. With the Fermi level at the valence-band top, the formation energy came out at 1.77 eV at a charge of 0. A localised carrier's energy is from an orbital of the distorted cell without it, and moves with its band edge from r²SCAN to HSE06. Counted from the valence-band top, the runs put the level (+1/0) at 5.54 eV.", "O₂ is taken as no richer than at 1000 K and 1 bar, and all else is at 0 K. With the Fermi level less than 3.77 eV above the valence-band top its energy is below zero, so it would form until it had pushed the Fermi level back."]}, "run_times": {"this_property": ["Our DFT code, r²SCAN single point (19 atoms, 45 k-points): 7 s on 4 vCPUs (Intel Xeon).", "Our DFT code, HSE06 single point with band energies (19 atoms, 16 k-points, bands at 1 k-point): 42 s on 16 vCPUs (Intel Xeon).", "Our DFT code, r²SCAN single point with band energies (19 atoms, 4×4×4 k-mesh, bands at 4 k-points): 13 s on 4 vCPUs (Intel Xeon).", "Our DFT code, r²SCAN DFPT Γ-point phonons, permittivity and Born charges with their ground state (19 atoms, 45 k-points): 7.2 min on 16 vCPUs (Intel Xeon).", "pydefect, finite-size charge corrections, 9 runs: 2 to 6 s each on 4 vCPUs (AMD EPYC), summing to 23 s.", "Its runs, timed or not, include those on the perfect crystal, and any on an element, but not those behind its hull of competing phases."]}}